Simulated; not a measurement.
{"formula": "La2ZnCrO6", "space_group": "P-1", "property": "altermagnetism and spin splitting", "method": {"name": "r²SCAN+U (U = 1 eV on Cr)", "program": "dft", "known_error": "Its classing of a given order agreed with a second analysis for all 137 antiferromagnets in our tests, so it is as sure as the calculated order and structure."}, "notes": ["These values belong to the calculated collinear order, which may well not be the real one, and another order would have others.", "The remaining notes are on the crystal's structure and ground state.", "r²SCAN+U can choose the wrong magnetic order, or give one to a crystal that really has none.", "With a U, an order of the d orbitals can distort a crystal far more than it really does."], "caution": "The crystal's structure or ground state is in some doubt; see the notes after the results.", "structure": {"cell": {"a": 5.457, "b": 5.508, "c": 5.512, "alpha": 60.28, "beta": 60.83, "gamma": 89.87}, "sites": [["La", "2i", 0.2424, 0.7419, 0.5067], ["Zn", "1a", 0, 0, 0], ["Cr", "1e", 0.5, 0.5, 0], ["O", "2i", 0.2102, 0.3031, 0.0087], ["O", "2i", 0.2218, 0.306, 0.4876], ["O", "2i", 0.3421, 0.817, 0.9246]], "relaxed_in": "r²SCAN+U (U = 1 eV on Cr)", "starting_structure": "a calculated one from the Alexandria database"}, "values": {"is_altermagnet": false, "largest_spin_moment_within_a_sphere_μB": 1.67}, "ground_state": {"method": "r²SCAN+U", "program": "dft", "energy_above_hull_meV_per_atom": 21, "magnetic_order": "antiferromagnetic", "kind_of_order_is_decided_in_this_method": false}, "notes_on_the_results": {"notes": ["In the calculated order, spins are opposed in all of the Cr–Cr pairs at 5.46 Å and in half at 5.51 Å. The real crystal's pattern can be another.", "It isn't an altermagnet, since a translation takes one spin's atoms to the other's, which makes the two spins' bands the same at every k-point. None of the orders that were searched is one.", "The remaining notes are on the crystal's structure and ground state.", "The crystal's relaxation began in space group R-3 with 10 atoms in the primitive cell, and didn't keep that symmetry.", "The magnetic order is undecided, since the lowest states are too close to rank with confidence.", "The gap depends on the order: in r²SCAN+U and on the same k-points, another state, with a net moment of 2.0 μB per formula unit, has a gap that is 0.21 eV narrower.", "In our tests on oxides of tetravalent or pentavalent Cr, so narrow a gap in r²SCAN with a U was typically a quarter of HSE06's. So it may be several times too narrow, though the only one that we could set against measurement was too wide."]}}